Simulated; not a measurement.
{"material": "amorphous Ta₄₈Si₂₃Hf₂₀Al₉ oxide", "family": "amorphous high-κ oxides", "design": {"base": "Ta", "second": "Si", "second_percent": 23, "third": "Hf", "third_percent": 20, "fourth": "Al", "fourth_percent": 9, "nitrogen": 0}, "nominal_atomic_percent": {"Al": 2.82, "Hf": 6.26, "O": 68.7, "Si": 7.2, "Ta": 15.02}, "method": "One cell of this glass, which learned potentials quenched from the melt and DFT then relaxed. One cell's values scatter about the glass's. Springs kept the hot anions from pairing. So fast a quench leaves more disorder than a real glass has, and the composition may really crystallise or unmix. VASP then calculated the cells in r²SCAN+rVV10 at one k-point, without spin. A cell counts as relaxed if no force is over 0.15 eV/Å. A learned potential proposes how the ions follow a strain or a field, and directions in which it slides are pinned. That can leave one cell's modulus a fifth too high. The moduli are Voigt's averages, an upper bound. Neighbours are counted within 1.32 times the cation's usual distance to its three nearest anions, and their means are over the cations. The mean bond length averages each kind of bond's median. The formation energy is from the elements' crystals and molecules, whose runs had their own cutoff and k-meshes, with no correction. The electrons' responses are plain r²SCAN's. The spectrum is of independent electrons on a finer mesh, with the empty bands raised by HSE06's shift. Tauc's line is fitted where α is 30,000 to 200,000 per cm, and no gap is given where it ends well below the cells' lowest transitions. The index is at 633 nm, from ε∞ in a finite field, with that spectrum's dispersion.", "check_against_measurements": {"summary": "Against measurements on dense films and bulk glasses of oxides and oxynitrides, this method's mean error, and its root-mean-square error in a change, were: density 1% low and 5% (45 cases); Young's modulus 18% low and 21% (29 cases); index 1% high and 3% (34 cases); dielectric constant κ 3% low and 37% (76 cases); Tauc gap 13% low and 23% (31 cases, and 1 with no value). Over amorphous materials of all sorts, they were 1% high and 2% for 50 bond lengths, and 1% high and 13% for 53 coordination numbers. No formation energy or thermal conductivity was compared.", "properties": {"density": {"bar": "met", "least_change_taken_as_resolved": "12%"}, "Young's modulus": {"bar": "missed, with an error in a change of 21% (23% among films), against a bar of 11% and 64% for predicting no change", "least_change_taken_as_resolved": "26%"}, "refractive index": {"bar": "missed, with an error in a change of 4.1% among films, against a bar of 3.5% and 19% for predicting no change", "least_change_taken_as_resolved": "7%"}, "dielectric constant κ": {"bar": "missed, with an error in a change of 37% (45% among films), against a bar of 15% and 90% for predicting no change", "least_change_taken_as_resolved": "57%"}, "Tauc gap": {"bar": "missed, with an error in a change of 23%, against a bar of 9% and 39% for predicting no change", "least_change_taken_as_resolved": "26%"}, "mean bond length": {"bar": "missed, with an error in a change of 2.7% among films, against a bar of 2% and 22% for predicting no change", "least_change_taken_as_resolved": "4%"}, "mean coordination number": {"bar": "missed, with an error in a change of 13% (15% among films), against a bar of 10% and 69% for predicting no change", "least_change_taken_as_resolved": "17%"}}}, "atoms_in_the_cell": {"Al": 2, "Hf": 7, "O": 71, "Si": 7, "Ta": 16}, "density_g_per_cm3": 6.716, "youngs_modulus_gpa": 100.086, "mean_coordination": 5.406, "mean_bond_length_angstrom": 1.936, "formation_energy_ev_per_atom": -3.161, "bulk_modulus_gpa": 73.664, "shear_modulus_gpa": 39.294, "failures": [], "structure_from_the_learned_potential": {"cubic_cell_side_angstrom": 11.117, "positions_angstrom": {"Al": [[2.661, 8.395, 3.356], [0.153, 8.664, 1.472]], "Hf": [[0.95, 0.75, 5.764], [2.158, 0.6, 2.461], [1.835, 3.284, 4.192], [7.684, 1.02, 5.264], [9.258, 3.66, 2.819], [3.405, 6.235, 8.757], [9.505, 1.036, 8.664]], "O": [[3.73, 10.604, 9.259], [2.785, 1.463, 4.754], [6.325, 7.654, 8.832], [6.191, 1.305, 3.886], [1.605, 3.4, 0.093], [8.958, 0.424, 3.759], [1.054, 7.914, 4.016], [10.64, 9.069, 11.047], [3.793, 8.24, 8.337], [10.809, 6.66, 6.362], [10.955, 3.996, 4.103], [10.365, 2.167, 1.537], [11.098, 10.227, 5.427], [11.011, 1.657, 9.811], [5.257, 1.556, 9.583], [5.437, 9.874, 3.994], [8.469, 7.906, 7.218], [1.75, 0.263, 7.471], [0.539, 1.29, 3.639], [2.139, 6.751, 10.363], [5.657, 0.854, 6.188], [5.677, 3.137, 7.898], [7.103, 5.198, 6.781], [1.726, 5.762, 7.828], [7.686, 2.618, 2.379], [2.212, 0.208, 0.481], [8.904, 5.951, 9.203], [4.287, 2.845, 0.543], [10.273, 1.529, 6.702], [6.583, 4.978, 9.389], [4.708, 7.054, 10.535], [6.562, 9.593, 10.868], [3.166, 5.215, 1.31], [6.632, 8.005, 5.509], [2.358, 2.799, 2.31], [7.768, 6.246, 0.583], [3.647, 9.123, 0.011], [4.139, 7.756, 2.373], [9.287, 8.314, 4.829], [4.598, 5.52, 7.304], [6.946, 8.036, 2.738], [8.745, 10.927, 0.942], [3.735, 10.337, 6.072], [1.801, 8.088, 1.651], [0.263, 10.33, 2.18], [9.621, 4.404, 0.853], [6.657, 3.547, 0.247], [1.478, 8.644, 6.801], [5.96, 10.171, 8.318], [5.558, 5.947, 4.043], [3.797, 4.437, 9.68], [6.343, 0.783, 0.845], [5.099, 3.719, 2.839], [5.378, 3.732, 5.421], [4.226, 0.986, 2.627], [7.76, 0.527, 9.689], [9.95, 7.746, 2.111], [7.856, 1.49, 7.364], [3.168, 4.671, 4.373], [10.146, 10.303, 8.719], [2.803, 10.194, 3.531], [8.967, 3.128, 9.811], [8.724, 2.874, 4.882], [1.504, 9.662, 9.515], [7.934, 10.295, 5.944], [8.496, 5.414, 3.276], [9.967, 4.468, 7.244], [1.067, 2.927, 6.047], [3.68, 7.925, 4.79], [0.024, 4.667, 9.598], [10.933, 7.737, 8.851]], "Si": [[11.018, 9.204, 9.53], [2.685, 10.292, 10.49], [2.925, 3.637, 1.001], [7.373, 10.98, 0.033], [8.057, 8.7, 5.818], [4.776, 4.569, 4.159], [5.657, 4.407, 6.856]], "Ta": [[8.093, 4.646, 10.603], [2.76, 9.77, 7.512], [6.166, 0.864, 8.064], [5.161, 8.929, 9.721], [3.248, 7.061, 0.7], [11.053, 6.008, 8.147], [10.895, 3.262, 10.761], [0.036, 8.316, 5.447], [4.52, 0.228, 4.51], [5.366, 7.846, 4.056], [8.307, 6.944, 2.226], [7.522, 6.526, 8.06], [5.31, 3.443, 9.91], [5.844, 2.146, 2.071], [10.291, 3.327, 5.898], [9.966, 0.457, 2.259]]}}, "structure_relaxed_by_dft": {"cubic_cell_side_angstrom": 11.1, "positions_angstrom": {"Al": [[2.651, 8.385, 3.345], [0.151, 8.655, 1.471]], "Hf": [[0.924, 0.74, 5.748], [2.153, 0.604, 2.457], [1.83, 3.294, 4.198], [7.675, 1.028, 5.255], [9.249, 3.652, 2.824], [3.405, 6.222, 8.752], [9.484, 1.074, 8.651]], "O": [[3.729, 10.578, 9.226], [2.762, 1.461, 4.727], [6.306, 7.635, 8.798], [6.179, 1.327, 3.882], [1.618, 3.397, 0.097], [8.933, 0.426, 3.751], [1.048, 7.876, 3.992], [10.625, 9.055, 11.03], [3.789, 8.218, 8.308], [10.794, 6.607, 6.334], [10.941, 3.997, 4.102], [10.379, 2.167, 1.517], [11.056, 10.185, 5.417], [11.029, 1.661, 9.767], [5.231, 1.542, 9.574], [5.436, 9.868, 3.999], [8.482, 7.905, 7.228], [1.721, 0.243, 7.448], [0.519, 1.286, 3.633], [2.135, 6.76, 10.342], [5.638, 0.865, 6.177], [5.681, 3.126, 7.89], [7.117, 5.162, 6.75], [1.727, 5.736, 7.82], [7.694, 2.599, 2.362], [2.218, 0.218, 0.475], [8.884, 5.948, 9.206], [4.291, 2.833, 0.551], [10.244, 1.517, 6.68], [6.576, 4.965, 9.375], [4.707, 7.039, 10.509], [6.566, 9.566, 10.843], [3.17, 5.211, 1.318], [6.604, 7.992, 5.55], [2.36, 2.795, 2.32], [7.75, 6.234, 0.611], [3.649, 9.11, 0.0], [4.138, 7.761, 2.377], [9.235, 8.265, 4.804], [4.612, 5.511, 7.298], [6.923, 8.037, 2.75], [8.741, 10.911, 0.926], [3.721, 10.332, 6.051], [1.8, 8.085, 1.64], [0.271, 10.311, 2.179], [9.607, 4.397, 0.856], [6.65, 3.544, 0.251], [1.459, 8.614, 6.776], [5.953, 10.148, 8.29], [5.567, 5.952, 4.057], [3.783, 4.436, 9.682], [6.331, 0.774, 0.839], [5.117, 3.738, 2.816], [5.36, 3.717, 5.405], [4.222, 0.986, 2.618], [7.734, 0.535, 9.66], [9.941, 7.724, 2.107], [7.842, 1.51, 7.34], [3.171, 4.678, 4.349], [10.119, 10.317, 8.714], [2.787, 10.182, 3.527], [8.961, 3.095, 9.818], [8.711, 2.869, 4.875], [1.503, 9.642, 9.49], [7.92, 10.284, 5.942], [8.484, 5.394, 3.291], [9.952, 4.451, 7.281], [1.061, 2.91, 6.042], [3.655, 7.909, 4.787], [0.015, 4.687, 9.615], [10.907, 7.743, 8.816]], "Si": [[10.991, 9.204, 9.509], [2.682, 10.28, 10.463], [2.933, 3.633, 1.011], [7.366, 10.96, 0.024], [8.039, 8.687, 5.832], [4.781, 4.573, 4.143], [5.663, 4.39, 6.839]], "Ta": [[8.091, 4.655, 10.599], [2.748, 9.741, 7.489], [6.158, 0.875, 8.057], [5.161, 8.925, 9.682], [3.258, 7.059, 0.7], [11.035, 5.996, 8.15], [10.888, 3.242, 10.758], [0.02, 8.273, 5.423], [4.511, 0.248, 4.509], [5.355, 7.854, 4.074], [8.291, 6.937, 2.257], [7.506, 6.502, 8.033], [5.301, 3.436, 9.898], [5.837, 2.141, 2.06], [10.272, 3.336, 5.901], [9.959, 0.46, 2.257]]}}, "run_times": ["melt and quench on the learned potential PET-MAD-S 1.6 (with VASP's single points, to correct its pressure), 6 runs (99 to 103 atoms): 3,544 to 5,161 s each on 4 vCPUs (Intel Xeon).", "r²SCAN+rVV10 relaxation in VASP, 6 runs (99 to 103 atoms): 296 to 1,775 s each on 16 vCPUs (AMD EPYC, Intel Xeon).", "r²SCAN response to a field in VASP, 4 runs (99 to 102 atoms): 954 to 1,862 s each on 16 vCPUs (AMD EPYC, Intel Xeon).", "r²SCAN+rVV10 force constants in VASP, 4 runs (99 to 102 atoms): 458 to 852 s each on 16 vCPUs (AMD EPYC, Intel Xeon).", "r²SCAN+rVV10 elastic constants in VASP, 6 runs (99 to 103 atoms): 681 to 1,559 s each on 16 vCPUs (AMD EPYC, Intel Xeon).", "HSE06 levels in VASP, 4 runs (99 to 102 atoms): 115 to 239 s each on 16 vCPUs (AMD EPYC, Intel Xeon).", "r²SCAN optical spectrum in VASP, 4 runs (99 to 102 atoms): 437 to 1,043 s each on 16 vCPUs (AMD EPYC, Intel Xeon)."]}